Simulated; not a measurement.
{"formula": "C2H2CaO4", "space_group": "P4_32_12", "property": "large polarons", "method": {"name": "r²SCAN+rVV10, by Fröhlich's model and Feynman's solution of it, from the band masses, the Born charges and the vibrations at Γ, with the response to a field in r²SCAN", "program": "dft", "known_error": "In our tests on six simple semiconductors and halides, the electrons' coupling lay within 20% of the value that follows from measurements in five (listed by Devreese, arXiv:cond-mat/0004497) and was half of it in CuCl (whose measured phonon we took from memory), and holes, edges of d or f bands and compounds of Pb, Bi or Po weren't tested."}, "notes": ["Masses are in electron masses, at the polar phonons' energy from each band edge, and α is the Fröhlich coupling. The model leaves out short-range forces, which can trap a carrier whatever its α.", "The remaining notes are on the crystal's structure and ground state.", "The gap in r²SCAN+rVV10 is typically 20 to 30% too narrow, by our tests."], "caution": "Some of these results are doubtful; see the notes after them.", "values": {"electron_frohlich_coupling": 12.4, "electron_polaron_binding_meV": null, "electron_polaron_mass_m_e": null, "hole_frohlich_coupling": 21.3, "hole_polaron_binding_meV": null, "hole_polaron_mass_m_e": null, "mean_longitudinal_polar_phonon_meV": 34}, "structure": {"cell": {"a": 6.793, "c": 8.912}, "sites": [["Ca", "4a", 0.211, 0.211, 0], ["H", "8b", 0.1086, 0.6733, 0.1855], ["C", "8b", 0.1806, 0.701, 0.0766], ["O", "8b", 0.0552, 0.2784, 0.245], ["O", "8b", 0.1251, 0.7843, 0.4612]], "relaxed_in": "r²SCAN+rVV10", "starting_structure": "a measured one from the Crystallography Open Database"}, "ground_state": {"method": "r²SCAN+rVV10", "program": "dft", "energy_above_hull_meV_per_atom": 147, "magnetic_order": "none"}, "notes_on_the_results": {"notes": ["ε∞ is 2.43 and ε₀ is too large to be sure of, and 1/ε∞ − 1/ε₀, as a mean over directions, is 0.285. The longitudinal polar modes that screen most lie between 7 and 177 meV. One mean stands for them only roughly.", "Electrons, at M: the conductivity mass is 3.4, and α uses ⟨√m⟩² = 3.7, over 2 bands. Summed over the polar modes, α is 12.42, and with a mean phonon of 34 meV the length √(ħ/2mω) is 5.5 Å. The polaron is bound by 652 meV, and its mass is 1400. The bands' mixing, which is left out, would make the polaron heavier. By direction and band, the masses run from about 1.4 to 9.8 or more, so one mass stands for them only roughly. The polaron's binding and mass count as no value, since so strongly coupled a carrier may well trap itself and hop, which a large polaron's model doesn't describe.", "Holes, at Γ: the conductivity mass is 8.9, and α uses ⟨√m⟩² = 10. Summed over the polar modes, α is 21.28, and with a mean phonon of 33 meV the length √(ħ/2mω) is 3.4 Å. The polaron is bound by 1660 meV, and its mass is 45000. By direction and band, the masses run from about 5.9 to 23 or more, so one mass stands for them only roughly. The polaron's binding and mass count as no value, since so strongly coupled a carrier may well trap itself and hop, which a large polaron's model doesn't describe."]}, "run_times": {"this_property": ["r²SCAN+rVV10 finite-difference Γ-point phonons with their ground state (36 atoms, 36 k-points): 1.9 min on 16 vCPUs (AMD EPYC).", "r²SCAN DFPT permittivity and Born charges with their ground state (36 atoms, 36 k-points, further k-points of its own for the field's response): 15 s on 16 vCPUs (AMD EPYC).", "r²SCAN+rVV10 single point with band energies, 2 runs (36 atoms, 36 k-points, bands at 49 k-points): 19 to 29 s each on 16 vCPUs (Intel Xeon).", "Together these used 47 vCPU-minutes."]}}